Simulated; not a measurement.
{"formula": "PBr3", "space_group": "Pnma", "property": "electric field gradients and quadrupole couplings", "method": {"name": "r²SCAN+rVV10", "program": "dft", "known_error": "In our tests on 74 crystals, 83 quadrupole couplings of various elements lay typically 10% from the measured ones, and within 25% four times in five, though small ones can be far off."}, "notes": ["The gradients are for atoms at rest. Vzz is the tensor's principal value of largest size. A coupling is the size of eQVzz/h, for the isotope's tabulated quadrupole moment Q (Stone, IAEA, INDC(NDS)-0833, 2021). A site's number counts its element's sites in the structure's order.", "The remaining notes are on the crystal's structure and ground state.", "In a crystal of molecules, the gap in r²SCAN+rVV10 was typically 35 to 45% narrower than by G₀W₀ in our tests."], "structure": {"cell": {"a": 7.855, "b": 9.977, "c": 6.446}, "sites": [["P", "4c", 0.0312, 0.25, 0.0292], ["Br", "4c", 0.0946, 0.25, 0.6894], ["Br", "8d", 0.1891, 0.0788, 0.1461]], "relaxed_in": "r²SCAN+rVV10", "starting_structure": "a calculated one from the Materials Project"}, "values": {"sites": {"P": {"Vzz_1e21_V_per_m2": -9.12, "asymmetry": 0.0}, "Br1": {"Vzz_1e21_V_per_m2": 58.3, "asymmetry": 0.05, "Vzz_axis": "towards a neighbouring P", "isotope": "79Br", "quadrupole_coupling_size_MHz": 435, "highest_NQR_line_MHz": 218}, "Br2": {"Vzz_1e21_V_per_m2": 59.1, "asymmetry": 0.04, "Vzz_axis": "towards a neighbouring P", "isotope": "79Br", "quadrupole_coupling_size_MHz": 441, "highest_NQR_line_MHz": 221}}}, "ground_state": {"method": "r²SCAN+rVV10", "program": "dft", "energy_above_hull_meV_per_atom": 0, "magnetic_order": "none"}, "notes_on_the_results": {"notes": ["By Löwdin's projections, Br1's p orbital along the axis of Vzz holds 1.34 electrons, and the two across it 1.92 each on average; Br2's p orbital along the axis of Vzz holds 1.33 electrons, and the two across it 1.92 each on average. These counts move charge from anions to cations, so they compare only between sites with like neighbours, and to about 0.03 electron. In our tests such counts followed large changes of a gradient, but not always those of about 10%."]}, "run_times": {"this_property": ["r²SCAN+rVV10 single point with electric field gradients (16 atoms, 72 k-points): 18 s on 4 vCPUs (AMD EPYC).", "r²SCAN+rVV10 single point (16 atoms, 72 k-points): 36 s on 4 vCPUs (AMD EPYC).", "Together these used 3.6 vCPU-minutes."]}}